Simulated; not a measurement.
{"formula": "PuAu2Si2", "space_group": "I4/mmm", "property": "orbital make-up of the electronic states", "method": {"name": "r²SCAN, with Löwdin's projections of the states", "program": "our DFT code", "known_error": "In our tests on 61 crystals, our DFT code and VASP agreed within 0.05 eV on a centre and 1 point on a share nine times in ten, but another choice of orbitals often changes a share by 10 to 60% of itself, and typically moves a centre by 0.1 eV, or by 0.3 for an early metal's d and 0.7 for a metal's p."}, "notes": ["Our DFT code projects the states on free atoms' orbitals, made orthogonal by Löwdin's method, and our own script averages over energy, so counts and shares are approximate.", "A shell's centre is the mean energy of the middle 80% of its filled states, over all its element's atoms, and its marks are the means around their 10% and 90% points. Its count includes its share of the bonds, so a formally empty shell has one too.", "Energies are from the Fermi level, and states are counted down to −12 eV, or −17 for Pu 6d and Si 3p. A shell may have gaps between its marks, so its centre is a mean and needn't be a level. Weight in a distant band can pull a mark far out, and the centre too.", "In reality the 5f states of Pu are much changed by spin–orbit coupling and by correlation, which are left out, so their figures are only a rough guide.", "Densities of states are of both spins, and are converged to about 5%, except beside narrow peaks and in dips. Those at the Fermi level are averaged over about 0.1 eV, so beside a steep edge they take in its tail.", "The rest of the states lies in shells that aren't named, such as most elements' outer s, or in no orbital, as between the atoms. Most metals' empty p shells aren't projected on, so their neighbours' counts and shares take in part of that weight.", "The d shell of Pu is wide enough to take in part of the neighbours' states, so its weight in the filled states and at the Fermi level can be too high.", "These states are calculated without spin–orbit coupling, which would split Au 5d.", "The remaining notes are on the crystal's structure and ground state.", "A partly filled 5f shell has several states in r²SCAN, and a calculation can end in one that is up to 0.1 eV per atom above the lowest, with another gap and another ranking of the magnetic orders. In our tests, r²SCAN's volumes for metals with moments on plutonium ran from 6% too small to 10% too large.", "The ground state's moments on plutonium are the spins alone, without the orbital moments that spin–orbit coupling brings. The real moments on plutonium, and their order, may be quite different, and in many such metals they vanish.", "DFT can miss strong correlation in the 5f bands of plutonium, so the real states at the Fermi level may be quite different.", "r²SCAN can give a metal moments that are too large, or that the real one lacks, and can choose the wrong order."], "caution": "The crystal's structure or ground state is in some doubt; see the notes after the results.", "values": {"filled_shells": {"Pu 6d": {"electrons_per_atom": 2.5, "centre_eV": -3.7, "lower_mark_eV": -9.7, "upper_mark_eV": -0.6}, "Pu 5f": {"electrons_per_atom": 5.5, "centre_eV": -0.87, "lower_mark_eV": -1.6, "upper_mark_eV": -0.2}, "Au 5d": {"electrons_per_atom": 9.5, "centre_eV": -5.65, "lower_mark_eV": -7.3, "upper_mark_eV": -3.5}, "Si 3p": {"electrons_per_atom": 3.0, "centre_eV": -4.06, "lower_mark_eV": -7.7, "upper_mark_eV": -1.0}}, "states_at_the_fermi_level_per_eV_per_atom": 0.68, "mean_states_per_eV_per_atom_in_ranges_from_the_fermi_level": {"−1.5 to 0 eV": 1.02, "−0.3 to 0 eV": 0.82, "0 to 0.3 eV": 0.61, "0 to 1.5 eV": 0.45}, "shares_at_the_fermi_level_percent": {"Pu 5f": 66, "Si 3p": 11, "Pu 6d": 11, "Au 5d": 5, "the rest": 7}, "states_at_the_fermi_level_per_eV_per_atom_of_its_element": {"Pu 6d": 0.36, "Pu 5f": 2.25, "Au 5d": 0.083, "Si 3p": 0.19}}, "structure": {"cell": {"a": 4.279, "c": 10.219}, "sites": [["Pu", "2a", 0, 0, 0], ["Au", "4d", 0, 0.5, 0.25], ["Si", "4e", 0, 0, 0.3869]], "relaxed_in": "r²SCAN", "starting_structure": "a calculated one from the Materials Project"}, "ground_state": {"method": "r²SCAN", "program": "our DFT code", "energy_above_hull_meV_per_atom": 0, "magnetic_order": "antiferromagnetic", "kind_of_order_is_decided_in_this_method": false}, "notes_on_the_results": {"notes": ["Within 1.5 eV of the Fermi level the density of states, per eV and atom and averaged over about 0.1 eV, is highest (1.42) at −1.00 eV. It stays above half of that from −1.58 to −0.03 eV, which reaches beyond those 1.5 eV. Within 1.5 eV of the Fermi level it is lowest (0.26) at +1.05 eV.", "The remaining notes are on the crystal's structure and ground state.", "The magnetic order is undecided, since the states that were compared may fill their orbitals differently."]}, "run_times": {"this_property": ["Our DFT code, r²SCAN single point with density of states (10 atoms, 294 k-points, 1,859-point k-mesh for the density of states, spin-polarised): 62 s on 16 vCPUs (AMD EPYC)."]}}